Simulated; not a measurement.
{"formula": "BaLa2In3", "space_group": "P4/mmm", "property": "Bader charges", "method": {"name": "r²SCAN, with Bader's analysis of the density", "program": "our DFT code", "known_error": "In our tests on over 100 crystals, our DFT code's and VASP's mean charges of an element differed by 0.01 e in the median, and by about 0.3 e at most, in perchlorates, where our DFT code's match a calculation with all the electrons."}, "notes": ["Sites are numbered by element in the order of the structure's list, and are given only where an element's atoms differ by 0.05 e or more.", "A Bader charge is not an oxidation state: in a salt it's usually smaller, and in an alloy it also counts how the atoms share the space.", "Our own script averages the atoms' charges, and gives any maximum of the density on a bond between two like atoms of a non-metal or metalloid to those atoms.", "Electrons between the atoms, as in an electride, count as an atom's unless the density has a maximum there."], "structure": {"cell": {"a": 4.057, "c": 12.182}, "sites": [["Ba", "1a", 0, 0, 0], ["La", "2g", 0, 0, 0.3403], ["In", "1d", 0.5, 0.5, 0.5], ["In", "2h", 0.5, 0.5, 0.1928]], "relaxed_in": "r²SCAN", "starting_structure": "a calculated one from the Alexandria database"}, "values": {"mean_charges_e": {"Ba": 1.11, "La": 1.21, "In": -1.18}, "charges_of_unlike_sites_e": {"In1": -1.11, "In2": -1.21}, "mean_basin_volumes_Å3": {"Ba": 30.7, "La": 26.7, "In": 38.8}}, "ground_state": {"method": "r²SCAN", "program": "our DFT code", "energy_above_hull_meV_per_atom": 38, "magnetic_order": "none"}, "run_times": {"this_property": ["Our DFT code, r²SCAN single point with Bader charges (6 atoms, 432 k-points): 16 s on 4 vCPUs (AMD EPYC)."]}}